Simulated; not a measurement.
{"material": "amorphous Si₉₂Al₈ oxide", "family": "silicate glasses and oxynitrides", "design": {"base": "Si", "second": "Al", "second_percent": 8, "third": null, "third_percent": 0, "fourth": null, "fourth_percent": 0, "nitrogen": 0}, "nominal_atomic_percent": {"Al": 2.7, "O": 66.22, "Si": 31.08}, "method": "One cell of this glass, which learned potentials quenched from the melt and DFT then relaxed. One cell's values scatter about the glass's. Springs kept the hot anions from pairing. So fast a quench leaves more disorder than a real glass has, and the composition may really crystallise or unmix. VASP then calculated the cells in r²SCAN+rVV10 at one k-point, without spin. A cell counts as relaxed if no force is over 0.15 eV/Å. A learned potential proposes how the ions follow a strain or a field, and directions in which it slides are pinned. That can leave one cell's modulus a fifth too high. The moduli are Voigt's averages, an upper bound. Neighbours are counted within 1.32 times the cation's usual distance to its three nearest anions, and their means are over the cations. The mean bond length averages each kind of bond's median. The formation energy is from the elements' crystals and molecules, whose runs had their own cutoff and k-meshes, with no correction. The electrons' responses are plain r²SCAN's. The spectrum is of independent electrons on a finer mesh, with the empty bands raised by HSE06's shift. Tauc's line is fitted where α is 30,000 to 200,000 per cm, and no gap is given where it ends well below the cells' lowest transitions. The index is at 633 nm, from ε∞ in a finite field, with that spectrum's dispersion.", "check_against_measurements": {"summary": "Against measurements on dense films and bulk glasses of oxides and oxynitrides, this method's mean error, and its root-mean-square error in a change, were: density 1% low and 5% (45 cases); Young's modulus 18% low and 21% (29 cases); index 1% high and 3% (34 cases); dielectric constant κ 3% low and 37% (76 cases); Tauc gap 13% low and 23% (31 cases, and 1 with no value). Over amorphous materials of all sorts, they were 1% high and 2% for 50 bond lengths, and 1% high and 13% for 53 coordination numbers. No formation energy or thermal conductivity was compared.", "properties": {"density": {"bar": "met", "least_change_taken_as_resolved": "12%"}, "Young's modulus": {"bar": "missed, with an error in a change of 21% (23% among films), against a bar of 11% and 64% for predicting no change", "least_change_taken_as_resolved": "26%"}, "refractive index": {"bar": "missed, with an error in a change of 4.1% among films, against a bar of 3.5% and 19% for predicting no change", "least_change_taken_as_resolved": "7%"}, "dielectric constant κ": {"bar": "missed, with an error in a change of 37% (45% among films), against a bar of 15% and 90% for predicting no change", "least_change_taken_as_resolved": "57%"}, "Tauc gap": {"bar": "missed, with an error in a change of 23%, against a bar of 9% and 39% for predicting no change", "least_change_taken_as_resolved": "26%"}, "mean bond length": {"bar": "missed, with an error in a change of 2.7% among films, against a bar of 2% and 22% for predicting no change", "least_change_taken_as_resolved": "4%"}, "mean coordination number": {"bar": "missed, with an error in a change of 13% (15% among films), against a bar of 10% and 69% for predicting no change", "least_change_taken_as_resolved": "17%"}}}, "atoms_in_the_cell": {"Al": 2, "O": 67, "Si": 32}, "density_g_per_cm3": 2.219, "youngs_modulus_gpa": 72.852, "mean_coordination": 4.0, "mean_bond_length_angstrom": 1.624, "formation_energy_ev_per_atom": -2.986, "bulk_modulus_gpa": 44.856, "shear_modulus_gpa": 29.631, "failures": [], "structure_from_the_learned_potential": {"cubic_cell_side_angstrom": 11.498, "positions_angstrom": {"Al": [[8.149, 11.471, 4.84], [2.846, 1.608, 11.411]], "O": [[1.611, 1.512, 4.532], [5.823, 3.576, 4.39], [6.469, 11.082, 4.603], [7.057, 6.286, 6.776], [5.072, 9.078, 8.585], [1.74, 7.335, 3.264], [6.579, 8.658, 1.76], [7.079, 7.492, 9.683], [8.393, 10.668, 1.774], [5.813, 2.001, 8.916], [7.682, 3.184, 2.496], [6.551, 3.036, 11.158], [4.58, 1.273, 11.229], [1.539, 9.398, 0.844], [10.968, 8.251, 4.378], [9.54, 1.598, 1.437], [1.807, 10.826, 3.046], [7.858, 9.805, 9.373], [3.122, 5.246, 2.406], [2.619, 7.12, 0.724], [3.355, 3.328, 5.3], [5.309, 3.844, 1.856], [2.742, 8.712, 10.021], [9.111, 0.648, 8.808], [7.809, 3.796, 7.241], [6.38, 5.721, 11.467], [4.847, 10.38, 2.648], [2.329, 1.98, 9.78], [3.842, 0.182, 4.567], [0.594, 9.129, 7.381], [5.239, 4.423, 6.76], [8.354, 0.681, 6.396], [9.778, 4.537, 5.696], [2.711, 2.792, 1.264], [8.319, 7.628, 4.875], [3.798, 0.637, 7.968], [9.155, 10.09, 4.598], [11.078, 10.93, 1.689], [1.82, 0.416, 0.576], [9.856, 5.064, 8.302], [1.27, 7.034, 5.801], [8.574, 8.618, 0.119], [1.413, 11.419, 8.327], [4.157, 4.48, 11.417], [9.705, 7.509, 9.6], [4.553, 6.833, 9.687], [4.279, 7.703, 2.679], [4.262, 9.138, 0.506], [7.258, 8.843, 7.02], [0.71, 3.746, 5.269], [1.658, 10.714, 5.706], [10.826, 11.462, 6.854], [5.413, 1.852, 6.313], [6.361, 5.067, 9.001], [0.363, 6.755, 8.241], [7.077, 0.503, 10.628], [9.096, 8.279, 2.577], [5.578, 1.411, 2.913], [9.557, 11.164, 11.072], [11.304, 5.72, 3.914], [10.108, 2.509, 7.354], [2.883, 7.691, 7.718], [6.247, 11.21, 7.776], [1.86, 2.233, 7.143], [10.239, 3.397, 3.334], [8.723, 1.275, 3.876], [9.483, 7.375, 7.105]], "Si": [[2.926, 6.866, 2.3], [9.425, 3.953, 7.162], [8.411, 11.39, 9.986], [0.564, 7.08, 4.343], [3.559, 4.085, 1.398], [8.022, 7.52, 6.432], [4.911, 3.262, 5.694], [0.739, 10.704, 7.045], [2.336, 1.255, 8.37], [1.2, 10.835, 1.535], [1.879, 2.697, 5.594], [9.092, 2.362, 2.819], [3.813, 8.099, 8.976], [6.041, 6.3, 9.968], [8.121, 9.075, 1.603], [5.227, 0.01, 3.733], [9.612, 0.947, 7.29], [5.741, 4.267, 0.249], [6.18, 2.891, 2.989], [10.256, 6.64, 8.316], [6.628, 4.872, 7.422], [9.673, 0.004, 1.172], [2.754, 8.637, 0.134], [5.009, 8.969, 1.936], [6.492, 9.686, 8.132], [5.927, 1.661, 10.499], [2.231, 0.026, 4.428], [10.88, 4.293, 4.525], [1.304, 7.684, 7.277], [8.4, 8.289, 10.097], [9.409, 8.61, 4.134], [5.317, 1.048, 7.705]]}}, "structure_relaxed_by_dft": {"cubic_cell_side_angstrom": 11.485, "positions_angstrom": {"Al": [[8.132, 11.459, 4.833], [2.85, 1.592, 11.413]], "O": [[1.588, 1.502, 4.544], [5.813, 3.581, 4.384], [6.456, 11.064, 4.604], [7.06, 6.275, 6.774], [5.071, 9.072, 8.562], [1.736, 7.326, 3.245], [6.574, 8.645, 1.776], [7.076, 7.485, 9.661], [8.37, 10.67, 1.766], [5.8, 2.003, 8.91], [7.674, 3.191, 2.483], [6.56, 3.028, 11.146], [4.581, 1.267, 11.234], [1.544, 9.376, 0.857], [10.967, 8.256, 4.372], [9.535, 1.602, 1.432], [1.791, 10.798, 3.061], [7.857, 9.796, 9.348], [3.13, 5.239, 2.392], [2.627, 7.107, 0.707], [3.34, 3.325, 5.288], [5.301, 3.833, 1.848], [2.738, 8.728, 9.999], [9.107, 0.655, 8.796], [7.786, 3.777, 7.235], [6.37, 5.721, 11.464], [4.834, 10.375, 2.638], [2.337, 1.97, 9.784], [3.833, 0.191, 4.561], [0.588, 9.104, 7.38], [5.218, 4.427, 6.757], [8.34, 0.686, 6.385], [9.751, 4.542, 5.692], [2.711, 2.776, 1.274], [8.324, 7.612, 4.857], [3.79, 0.626, 7.961], [9.138, 10.084, 4.589], [11.057, 10.909, 1.697], [1.822, 0.404, 0.591], [9.826, 5.053, 8.299], [1.271, 7.02, 5.788], [8.544, 8.62, 0.111], [1.399, 11.405, 8.328], [4.157, 4.458, 11.388], [9.704, 7.504, 9.59], [4.546, 6.843, 9.693], [4.271, 7.699, 2.674], [4.267, 9.124, 0.494], [7.264, 8.835, 6.999], [0.694, 3.744, 5.28], [1.673, 10.693, 5.721], [10.811, 11.439, 6.838], [5.398, 1.856, 6.302], [6.343, 5.063, 8.997], [0.373, 6.723, 8.229], [7.067, 0.488, 10.61], [9.106, 8.284, 2.562], [5.572, 1.414, 2.911], [9.551, 11.15, 11.056], [11.288, 5.719, 3.909], [10.102, 2.507, 7.336], [2.886, 7.683, 7.702], [6.246, 11.205, 7.761], [1.859, 2.233, 7.146], [10.229, 3.389, 3.338], [8.691, 1.275, 3.861], [9.487, 7.364, 7.092]], "Si": [[2.925, 6.856, 2.286], [9.401, 3.946, 7.156], [8.407, 11.377, 9.969], [0.568, 7.078, 4.33], [3.557, 4.074, 1.387], [8.023, 7.507, 6.416], [4.897, 3.268, 5.686], [0.736, 10.679, 7.046], [2.332, 1.249, 8.371], [1.192, 10.81, 1.546], [1.866, 2.696, 5.597], [9.078, 2.364, 2.811], [3.811, 8.1, 8.961], [6.033, 6.299, 9.962], [8.111, 9.072, 1.601], [5.218, 0.014, 3.727], [9.603, 0.947, 7.276], [5.744, 4.258, 0.244], [6.175, 2.895, 2.986], [10.251, 6.623, 8.309], [6.613, 4.865, 7.418], [9.66, 0.006, 1.169], [2.754, 8.629, 0.125], [5.005, 8.963, 1.932], [6.491, 9.679, 8.104], [5.923, 1.653, 10.492], [2.224, 0.02, 4.435], [10.858, 4.297, 4.527], [1.307, 7.661, 7.268], [8.395, 8.283, 10.077], [9.409, 8.607, 4.124], [5.307, 1.051, 7.696]]}}, "run_times": ["melt and quench on the learned potential PET-MAD-S 1.6 (with VASP's single points, to correct its pressure), 6 runs (98 to 101 atoms): 4,566 to 6,691 s each on 4 vCPUs (AMD EPYC).", "r²SCAN+rVV10 relaxation in VASP, 6 runs (98 to 101 atoms): 237 to 413 s each on 16 vCPUs (AMD EPYC, Intel Xeon).", "r²SCAN response to a field in VASP, 4 runs (98 to 101 atoms): 972 to 2,317 s each on 16 vCPUs (AMD EPYC).", "r²SCAN response to a field in VASP (again, by damped steps, as the Born charges had missed their sum rule), 4 runs (98 to 101 atoms): 1,485 to 3,186 s each on 16 vCPUs (AMD EPYC).", "r²SCAN+rVV10 force constants in VASP, 4 runs (98 to 101 atoms): 339 to 681 s each on 16 vCPUs (AMD EPYC, Intel Xeon).", "r²SCAN+rVV10 elastic constants in VASP, 6 runs (98 to 101 atoms): 630 to 1,342 s each on 16 vCPUs (AMD EPYC, Intel Xeon).", "HSE06 levels in VASP, 4 runs (98 to 101 atoms): 115 to 207 s each on 16 vCPUs (AMD EPYC).", "r²SCAN optical spectrum in VASP, 4 runs (98 to 101 atoms): 418 to 1,076 s each on 16 vCPUs (AMD EPYC)."]}